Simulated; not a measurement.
{"formula": "Fr2YbCl4", "space_group": "I4/mmm", "property": "effective masses", "method": {"name": "r²SCAN+rVV10 without spin–orbit coupling or phonons, as the bare bands' conductivity masses, averaged over each edge's carriers at 300 K", "program": "The DFT code and BoltzTraP2 26.3.1"}, "notes": ["A carrier's mass is the harmonic mean over directions.", "The distance to the next band is the least at one k-point, among the states within 0.1 eV of the edge.", "A density-of-states mass gives the effective density of states at 300 K, and can lie under the conductivity mass where a band isn't parabolic.", "Spin–orbit coupling on its heavy atoms can change the masses markedly.", "Values are capped at 50 mₑ. A heavier mass is only rough, and the interpolation's noise can make it far too light.", "The remaining notes are on the crystal's structure and ground state.", "Nearly all the compounds of Fr from which the hull is built are copies of like elements' compounds, so a missing competing phase is likelier than usual.", "r²SCAN binds trivalent Yb too weakly, by about 0.6 eV for each Yb atom beyond its usual error, and divalent YbCl₂ by 0.4, in our tests against measurement.", "r²SCAN puts ytterbium's filled 4f states too high, so the real gap may be much wider than r²SCAN's.", "With spin–orbit coupling a gap in r²SCAN+rVV10 is usually too narrow, so it needn't be nearer the real one than the gap without."], "caution": "Some of these results are doubtful; see the notes after them.", "values": {"electron_mass_mₑ": 0.38, "electron_masses_by_direction_mₑ": {"in the ab plane": 0.37, "along c": 0.4}, "electron_density_of_states_mass_mₑ": 0.37, "effective_density_of_conduction_states_at_300_K_per_cm3": 5.7e+18, "conduction_bottom_at": "Γ", "distance_to_the_next_conduction_band_eV": 0.77, "hole_mass_mₑ": "over 50", "hole_masses_by_direction_mₑ": {"in the ab plane": 36, "along c": "over 50"}, "hole_density_of_states_mass_mₑ": 37, "effective_density_of_valence_states_at_300_K_per_cm3": 5.7e+21, "valence_top_at": "Γ", "distance_to_the_next_valence_band_eV": 0.0}, "structure": {"cell": {"a": 5.35, "c": 17.465}, "sites": [["Fr", "4e", 0, 0, 0.3559], ["Yb", "2a", 0, 0, 0], ["Cl", "4c", 0, 0.5, 0], ["Cl", "4e", 0, 0, 0.1557]], "relaxed_in": "r²SCAN+rVV10", "starting_structure": "a guess, made by putting other elements into another crystal's structure, with its cell estimated from like compounds, by learned potentials and a fit to DFT's volumes"}, "ground_state": {"method": "r²SCAN+rVV10", "program": "dft", "energy_above_hull_meV_per_atom": 7, "magnetic_order": "none"}, "notes_on_the_results": {"notes": ["Holes, whose edge lies at Γ: 35.6 mₑ in the ab plane and 2200 along c, with a harmonic mean of 53. Their density-of-states mass, with all bands and valleys, is 37.3 mₑ. At the edge's own wavevector, the next band lies 0.01 eV lower. Among the states within 0.1 eV of the edge, that vertical distance falls to zero.", "The gap of these bands, 0.34 eV, is well under HSE06's, 2.47, so their edges may be other states than the real ones, or have other shapes.", "r²SCAN+rVV10 puts ytterbium's filled 4f states too high, so the holes here may be theirs where a real crystal's aren't.", "The remaining notes are on the crystal's structure and ground state.", "Spin–orbit coupling takes the ground state's density of states at the Fermi level from 0.00 to 0.99 per eV per atom."], "on_the_method": {"known_error": "We have no test on bands as narrow as its holes', whose masses depend strongly on the functional, and whose real carriers often hop as small polarons."}}, "run_times": {"this_property": ["r²SCAN+rVV10 single point with band energies, 4 runs (7 atoms, 100 k-points): from 31 s (bands at 19 k-points) to 67 s (bands at 45 k-points) on 4 vCPUs (Intel Xeon), summing to 3.3 min.", "r²SCAN+rVV10 single point with band energies, 2 runs (7 atoms, 100 k-points, bands at 320 k-points): 30 to 34 s each on 16 vCPUs (Intel Xeon).", "BoltzTraP2, band interpolation and Boltzmann transport (7 atoms, 8 bands, 113 irreducible k-points): 7 s on 4 vCPUs (Intel Xeon).", "Together these used 31 vCPU-minutes."]}}